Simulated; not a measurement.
{"molecule": "GeEt3", "what": "The cross section and rate for the ionisation of triethylgermanium by electrons, with its polarisability, in the gas", "formula": "C6H15Ge", "ligands": {"Et": "ethyl"}, "about": "Each species is calculated as one molecule in vacuum, in its lowest form found. Molecules are chosen to fill series, and some have never been made.", "series": ["The ions of MEt3, in the gas", "The ions of GeEt2X, in the gas", "The ions of GeX3, in the gas", "The ions of GeH₃₋ₙEtₙ, in the gas", "The ions of GeMe₃₋ₙEtₙ, in the gas", "The ions of GeEtₙ, in the gas", "The ions of GeEt₃₋ₙClₙ, in the gas"], "method": {"structure": "The lowest form found of the neutral, a doublet, from starts that the learned potential OrbMol-v2 proposed. It was relaxed in ωB97X-D3(BJ), in PySCF.", "cross_section": "The binary-encounter-Bethe (BEB) model of Kim and Rudd (Phys. Rev. A 50, 3954), a formula with no fitted constant, on the binding and kinetic energies of Hartree–Fock orbitals from PySCF 2.15.1. Those are in def2-TZVP. The level with the largest share (96%) of the orbital that ωB97X-D3(BJ)'s ion lacks is moved to ωB97M-V's vertical ionisation energy, as is any that lies above that, and the others keep Hartree–Fock's energies, which are often too deep. The rates depend strongly on those levels, so they're rougher than the peak. It's the total over all the ions that a collision gives, but leaves out excitation followed by autoionisation. Orbitals of like energies are listed together. Atoms beyond Ne have that basis uncontracted, and SBKJC core potentials, after Huo and Kim (Chem. Phys. Lett. 319, 576). Ionisation from those cores is left out.", "on_G₀W₀'s_levels": "The same sum, on ωB97X-D3(BJ)'s orbitals in that basis, with their binding energies from PySCF's G₀W₀ (density-fitted, by analytic continuation), and with no level moved. Each estimates a band of the photoelectron spectrum, without spin–orbit coupling, though beyond about 20 eV a real band often breaks up into satellites. Levels that DFT puts deeper than 40 eV only keep DFT's energies, and are marked so. A level's make-up is Löwdin's, in the free atoms' orbitals. Each spin has levels of its own, which only roughly stand for the ion's multiplets.", "dipole_and_polarisability": "ωB97M-V without its VV10 term, in PySCF, with all electrons in x2c-TZVPPall and diffuse functions. The polarisability is the electronic part alone, from the dipole in small static fields."}, "checks_against_measurements": ["On 13 measured peak cross sections of main-group molecules (etchants, CO2 and halides of Si, Ga, Ge and Sn), BEB on Hartree–Fock's levels is off by a mean of 1.54 Å² (20.6%), and it misses the limits that were set beforehand (20% in values, 50% in their differences, and 85% of those with the right sign). Its mean signed error is -9.8%, and its largest is 3.71 Å². Its differences between related molecules are 38% off, and 10 of the 11 that are clearly not zero have the right sign. On those 13, BEB on G₀W₀'s levels is off by 22.7%, and misses the limits too. On 7 more (alcohols, oxides of nitrogen and C2H2), which are too few to judge, the two are off by 12.5% and 20.6%, or 16.1% and 19.5% with a rough value for SiMe4.", "The rates, and the cross sections away from the peak, aren't checked.", "On 240 measured photoelectron bands up to 20 eV, of 50 small closed-shell molecules with no metal (matched in order), G₀W₀ is off by a mean of 0.24 eV (1.6%) and at most 1.0 eV, which passes the limit of 3% that was set beforehand. On 58 measured first bands of closed shells, many with heavy atoms, G₀W₀ is off by a mean of 0.15 eV (1.3%) and at most 0.5 eV, which passes the limit of 3% that was set beforehand. Radicals' aren't checked.", "On 16 measured polarisabilities (of hydrides, halides, three metallocenes and OsO4), ωB97M-V is off by a mean of 0.31 Å³ (3.6%), which passes the limit of 6% that was set beforehand, as do its trends. It had no case like this one, so this counts as unchecked."], "vertical_ionisation_energy_eV": {"ωB97M-V": 6.99, "PBE0-D3(BJ)": 6.99, "r²SCAN-D4": 7.04, "B2GP-PLYP-D3(BJ)": 6.98, "CCSD(T)": 7.06}, "Hartree–Fock_orbitals_[binding_eV,kinetic_eV,electrons]": [[7.9, 18.4, 1, "moved to the ionisation energy"], [10.2, 28.4, 2], [10.6, 28.7, 2], [13.1, 28.3, 2], [13.3, 27.3, 4], [13.7, 27.3, 1], [13.8, 31.2, 4], [14.1, 30.1, 1], [14.5, 28.8, 2], [15.4, 25.9, 4], [16.0, 24.4, 2], [16.4, 22.8, 2], [16.6, 22.6, 2], [17.2, 20.3, 1], [17.9, 19.6, 1], [22.4, 33.2, 4], [23.1, 30.4, 2], [27.4, 34.6, 4], [27.9, 31.9, 2], [305.2, 435.9, 12]], "BEB_cross_section_Å²": {"8 eV": 0.221, "10 eV": 0.646, "12 eV": 1.41, "15 eV": 3.16, "20 eV": 7.74, "30 eV": 14.4, "50 eV": 19.6, "70 eV": 20.5, "100 eV": 19.6, "200 eV": 15.2, "500 eV": 8.77, "1000 eV": 5.27}, "its_peak": {"eV": 70, "Å²": 20.5}, "BEB_rate_coefficient_for_Maxwellian_electrons_m³_per_s": {"kT = 2 eV": {"value": 9.1e-16, "with_the_methods'_highest_and_lowest_ionisation_energies": [8.8e-16, 9.2e-16]}, "kT = 3 eV": {"value": 5.4e-15, "with_the_methods'_highest_and_lowest_ionisation_energies": [5.3e-15, 5.4e-15]}, "kT = 5 eV": {"value": 3e-14, "with_the_methods'_highest_and_lowest_ionisation_energies": [3e-14, 3e-14]}, "kT = 10 eV": {"value": 1.5e-13, "with_the_methods'_highest_and_lowest_ionisation_energies": [1.5e-13, 1.5e-13]}}, "on_G₀W₀'s_levels": {"G₀W₀_levels_[binding_eV,kinetic_eV,electrons,make-up]": [[7.3, 19.1, 1, "66% Ge 4p"], [9.7, 29.3, 2, "63% C 2p"], [10.0, 29.5, 2, "63% C 2p"], [12.3, 28.9, 2, "52% C 2p, 47% H 1s"], [12.6, 27.8, 4, "52% C 2p, 46% H 1s"], [12.8, 32.3, 3, "75% C 2p, 22% H 1s"], [13.0, 29.4, 3, "65% C 2p, 28% H 1s"], [13.6, 29.6, 2, "70% C 2p, 20% H 1s"], [14.4, 26.6, 4, "66% C 2p, 29% H 1s"], [14.9, 24.7, 2, "65% C 2p, 30% H 1s"], [15.4, 23.0, 3, "64% C 2p, 29% H 1s"], [15.7, 21.8, 2, "63% C 2p, 22% H 1s"], [16.2, 20.7, 1, "56% C 2p, 24% Ge 4s"], [20.0, 34.1, 4, "38% C 2s, 36% H 1s"], [20.5, 30.7, 2, "36% C 2s, 30% H 1s"], [23.8, 35.5, 4, "60% C 2s, 29% H 1s"], [24.2, 32.1, 2, "59% C 2s, 28% H 1s"], [279.3, 435.5, 12, "99% C 1s", "DFT's"]], "BEB_cross_section_Å²": {"8 eV": 0.132, "10 eV": 0.564, "12 eV": 1.48, "15 eV": 3.88, "20 eV": 9.2, "30 eV": 16.6, "50 eV": 22.0, "70 eV": 22.8, "100 eV": 21.7, "200 eV": 16.7, "500 eV": 9.54, "1000 eV": 5.72}, "its_peak": {"eV": 68, "Å²": 22.8}, "BEB_rate_coefficient_for_Maxwellian_electrons_m³_per_s": {"kT = 2 eV": 9.3e-16, "kT = 3 eV": 6e-15, "kT = 5 eV": 3.5e-14, "kT = 10 eV": 1.7e-13}, "agreement": "Its first level, at 7.30 eV, is 4% above ωB97M-V's vertical ionisation energy. Its peak is 11% above that on Hartree–Fock's levels, and its rate at kT = 3 eV is 12% above theirs."}, "in_ωB97M-V": {"dipole_moment_D": 0.58, "mean_polarisability_Å³": 16.7}, "atoms_in_ωB97X-D3(BJ)_Å": "Ge 0.000 0.000 0.000; C -1.143 -1.376 2.340; C -1.347 -0.160 1.434; H -1.905 -1.429 3.135; H -1.195 -2.316 1.768; H -0.157 -1.349 2.832; H -2.347 -0.178 0.971; H -1.297 0.775 2.021; C 0.902 2.080 -1.881; C -0.220 1.745 -0.896; H 0.753 3.064 -2.355; H 0.966 1.331 -2.687; H 1.884 2.102 -1.380; H -1.201 1.756 -1.399; H -0.276 2.506 -0.097; C 2.026 1.030 1.823; C 1.804 -0.090 0.799; H 1.298 0.973 2.648; H 3.034 0.982 2.270; H 1.918 2.026 1.362; H 1.931 -1.078 1.269; H 2.550 -0.032 -0.010", "run_times": ["ωB97X-D3(BJ) relaxations of a neutral species, with its vibrations, and its single points in four functionals and with spin–orbit coupling, and its ions at that structure, its Hartree–Fock orbitals and its dipole in small fields, in PySCF (22 atoms): 1,439 s on 8 vCPUs (AMD EPYC).", "ωB97X-D3(BJ) single points of a neutral and its cation, with the neutral's Hartree–Fock orbitals and G0W0 levels, in PySCF (22 atoms): 204 s on 8 vCPUs (AMD EPYC)."]}